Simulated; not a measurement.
{"formula": "MgTiO3", "space_group": "R-3", "property": "the gap and the moments in HISS, a hybrid with two range separations", "method": {"name": "a middle-range hybrid, starting from the crystal as relaxed in r²SCAN", "program": "dft", "run_in": "HISS", "in_general": "HISS has exact exchange only at middle range (Lucero et al., 2012). Spin–orbit coupling and zero-point motion are left out. Allowing for those, in our tests it usually beat HSE06 in main-group semiconductors above 1.5 eV (tetrahedral ones mostly within 0.3), copper and silver halides, and wide-gap ionic crystals, though there it stays too narrow. Narrower gaps were too wide, and transition-metal oxides' by up to 3 eV. The DFT code gives the levels and the moments, and our own scripts find the band edges among them.", "caveats": ["The authors of HISS fitted its three parameters partly to the band gaps of a small set of solids, and this crystal may have been among them."]}, "notes": ["The DFT code calculated the crystal as relaxed in r²SCAN, with no atom moved, in HISS, which has exact exchange only at middle range, on PBE: at most 36%, where two electrons are 0.8 Å apart, and none where they meet or are far apart."], "structure": {"cell": {"a": 5.054, "c": 13.879}, "sites": [["Mg", "6c", 0, 0, 0.1454], ["Ti", "6c", 0, 0, 0.356], ["O", "18f", 0.0177, 0.3717, 0.92]], "relaxed_in": "r²SCAN", "starting_structure": "a measured one from the Crystallography Open Database"}, "values": {"band_gap_by_HISS_in_eV": 6.11, "excess_of_the_least_direct_gap_over_the_band_gap_by_HISS_in_eV": 0.03}, "notes_on_the_results": {"notes": ["Band gap (HISS): 6.11 eV, indirect, from Γ to a point near k = (0.17, 0.33, 0.46). The least direct gap is 6.14 eV, at a point near k = (0.02, 0.43, 0.33). r²SCAN's own gap is 4.06 eV, from a point near k = (0.43, −0.41, 0.33) to a point near k = (0.17, 0.33, 0.46), and its least direct gap is 4.07 eV. Here k is in the reciprocal axes of the conventional cell."]}, "run_times": {"this_calculation": ["HISS single point with band energies (10 atoms, 4×4×4 k-mesh, bands at 4 k-points): 47 s on 16 vCPUs (Intel Xeon)."]}}